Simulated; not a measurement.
{"series": "dissociative adsorption, as the site changes (reaction: SbH₃(g) → SbH₂* + H*; crystal: Si; face: (001)-2×1 with rebonded SB steps; cover of the other sites: H)", "what_changes": "the site", "about": "These values are gathered from the members' own records, and the series may have further members that aren't given here. A pair of members is compared in the methods that have both. The methods disagree on it if two put it in opposite orders, each by more than any stated margin, and it's otherwise too close to tell if one is within that margin. Signs are counted likewise. A percentage is null where the mean size is within the margin. Agreement between methods doesn't show that they're right.", "quantities": [{"quantity": "the largest rise on the whole way from the reactants to the products, any desorption included, in eV", "methods_and_checks": [{"for": ["at the two atoms of the upper terrace's last dimer (bare Si and bare Si)"], "about": "Plane-wave PAW DFT on slabs in the DFT code, with no zero-point terms. A learned potential proposed the structures, r²SCAN+rVV10 converged them, and any other method is a single point on those. This sort of step missed our check against measurements. Against 3 measured activation energies of hydrides' and HCl's sticking on Si(001) and Ge(001), with zero-point terms added and the lowest of our mechanisms for each, r²SCAN+rVV10 was off by 0.33 eV on average (98% of their mean size), and too low in each. On the same structures the error was 0.26 eV (77%) in HSE06-D3(BJ), 0.21 eV (62%) in rev-vdW-DF2, 0.19 eV (57%) in RPBE. An apparent activation energy of sticking is only a rough measure of the saddle's energy from the gas. RPBE has no dispersion term, so can put a state that dispersion binds, as it does a large adsorbed molecule, far too high. The methods' agreement is therefore also counted without it. A value “on a cluster” is a hybrid's on the slab, corrected to the named method on a cluster that is cut from it, and so isn't independent of that hybrid's."}, {"for": ["at two neighbouring rebonded atoms at a step's foot (bare Si and bare Si)"], "about": "Plane-wave PAW DFT on slabs in the DFT code, with no zero-point terms. A learned potential proposed the structures, r²SCAN+rVV10 converged them, and any other method is a single point on those. This sort of step missed our check against measurements. Against 3 measured activation energies of hydrides' and HCl's sticking on Si(001) and Ge(001), with zero-point terms added and the lowest of our mechanisms for each, r²SCAN+rVV10 was off by 0.33 eV on average (98% of their mean size), and too low in each. On the same structures the error was 0.26 eV (77%) in HSE06-D3(BJ), 0.21 eV (62%) in rev-vdW-DF2, 0.19 eV (57%) in RPBE. An apparent activation energy of sticking is only a rough measure of the saddle's energy from the gas. RPBE has no dispersion term, so can put a state that dispersion binds, as it does a large adsorbed molecule, far too high. The methods' agreement is therefore also counted without it."}], "members": [{"member": "at the two atoms of the upper terrace's last dimer (bare Si and bare Si)", "note": "Its own record lists a doubt.", "r²SCAN+rVV10": 0.1, "CCSD(T) on a cluster": 0.16, "HSE06-D3(BJ)": 0.06, "rev-vdW-DF2": 0.11, "RPBE": 0.17, "ωB97M-V on a cluster": 0.18}, {"member": "at two neighbouring rebonded atoms at a step's foot (bare Si and bare Si)", "note": "No saddle was found.", "r²SCAN+rVV10": 0.0}]}, {"quantity": "the reaction energy, in eV", "methods_and_checks": [{"for": ["at the two atoms of the upper terrace's last dimer (bare Si and bare Si)"], "about": "Plane-wave PAW DFT on slabs in the DFT code, with no zero-point terms. A learned potential proposed the structures, r²SCAN+rVV10 converged them, and any other method is a single point on those. This sort of step missed our check against measurements. Against 3 measured activation energies of hydrides' and HCl's sticking on Si(001) and Ge(001), with zero-point terms added and the lowest of our mechanisms for each, r²SCAN+rVV10 was off by 0.33 eV on average (98% of their mean size), and too low in each. On the same structures the error was 0.26 eV (77%) in HSE06-D3(BJ), 0.21 eV (62%) in rev-vdW-DF2, 0.19 eV (57%) in RPBE. An apparent activation energy of sticking is only a rough measure of the saddle's energy from the gas. RPBE has no dispersion term, so can put a state that dispersion binds, as it does a large adsorbed molecule, far too high. The methods' agreement is therefore also counted without it. A value “on a cluster” is a hybrid's on the slab, corrected to the named method on a cluster that is cut from it, and so isn't independent of that hybrid's."}, {"for": ["at two neighbouring rebonded atoms at a step's foot (bare Si and bare Si)"], "about": "Plane-wave PAW DFT on slabs in the DFT code, with no zero-point terms. A learned potential proposed the structures, r²SCAN+rVV10 converged them, and any other method is a single point on those. This sort of step missed our check against measurements. Against 3 measured activation energies of hydrides' and HCl's sticking on Si(001) and Ge(001), with zero-point terms added and the lowest of our mechanisms for each, r²SCAN+rVV10 was off by 0.33 eV on average (98% of their mean size), and too low in each. On the same structures the error was 0.26 eV (77%) in HSE06-D3(BJ), 0.21 eV (62%) in rev-vdW-DF2, 0.19 eV (57%) in RPBE. An apparent activation energy of sticking is only a rough measure of the saddle's energy from the gas. RPBE has no dispersion term, so can put a state that dispersion binds, as it does a large adsorbed molecule, far too high. The methods' agreement is therefore also counted without it."}], "members": [{"member": "at the two atoms of the upper terrace's last dimer (bare Si and bare Si)", "note": "Its own record lists a doubt.", "r²SCAN+rVV10": -2.62, "CCSD(T) on a cluster": -2.62, "HSE06-D3(BJ)": -2.75, "rev-vdW-DF2": -2.42, "RPBE": -2.11, "ωB97M-V on a cluster": -2.76}, {"member": "at two neighbouring rebonded atoms at a step's foot (bare Si and bare Si)", "r²SCAN+rVV10": -2.86, "HSE06-D3(BJ)": -3.04, "rev-vdW-DF2": -2.83, "RPBE": -2.38, "ωB97M-V": -3.21}], "agreement": {"margin": 0.03, "all methods but CCSD(T) on a cluster and RPBE and ωB97M-V on a cluster": {"on_each_member's_sign": {"agree": 2, "disagree": 0}, "on_each_pair's_order": {"agree": 1, "disagree": 0}}, "all methods": {"on_each_member's_sign": {"agree": 2, "disagree": 0}, "on_each_pair's_order": {"agree": 1, "disagree": 0}}, "HSE06-D3(BJ) against r²SCAN+rVV10": {"on_each_member's_sign": {"agree": 2, "disagree": 0}, "on_each_pair's_order": {"agree": 1, "disagree": 0}, "mean_difference": -0.155, "mean_absolute_difference_as_percent_of_the_mean_size": 5.7, "mean_absolute_difference_in_changes_between_members_as_percent_of_their_mean_size": 20.8}, "rev-vdW-DF2 against r²SCAN+rVV10": {"on_each_member's_sign": {"agree": 2, "disagree": 0}, "on_each_pair's_order": {"agree": 1, "disagree": 0}, "mean_difference": 0.115, "mean_absolute_difference_as_percent_of_the_mean_size": 4.2, "mean_absolute_difference_in_changes_between_members_as_percent_of_their_mean_size": 70.8}, "RPBE against r²SCAN+rVV10": {"on_each_member's_sign": {"agree": 2, "disagree": 0}, "on_each_pair's_order": {"agree": 1, "disagree": 0}, "mean_difference": 0.495, "mean_absolute_difference_as_percent_of_the_mean_size": 18.1, "mean_absolute_difference_in_changes_between_members_as_percent_of_their_mean_size": 12.5}}}]}